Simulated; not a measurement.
{"formula": "Mg3MnAu4", "space_group": "P4/mmm", "property": "Bader charges", "method": {"name": "r²SCAN, with Bader's analysis of the density", "program": "our DFT code", "known_error": "In our tests on over 100 crystals, our DFT code's and VASP's mean charges of an element differed by 0.01 e in the median, and by about 0.3 e at most, in perchlorates, where our DFT code's match a calculation with all the electrons."}, "notes": ["Sites are numbered by element in the order of the structure's list, and are given only where an element's atoms differ by 0.05 e or more.", "A Bader charge is not an oxidation state: in a salt it's usually smaller, and in an alloy it also counts how the atoms share the space.", "Our own script averages the atoms' charges, and gives any maximum of the density on a bond between two like atoms of a non-metal or metalloid to those atoms.", "Electrons between the atoms, as in an electride, count as an atom's unless the density has a maximum there.", "The values leave out spin–orbit coupling.", "The remaining notes are on the crystal's structure and ground state.", "r²SCAN can give a metal moments that are too large, or that the real one lacks, and can choose the wrong order."], "caution": "The crystal's structure or ground state is in some doubt; see the notes after the results.", "values": {"mean_charges_e": {"Mg": 1.62, "Mn": 0.97, "Au": -1.46}, "charges_of_unlike_sites_e": {"Au1": -1.61, "Au2": -1.3}, "mean_basin_volumes_Å3": {"Mg": 5.7, "Mn": 11.5, "Au": 27.4}}, "structure": {"cell": {"a": 3.266, "c": 12.941}, "sites": [["Mg", "1a", 0, 0, 0], ["Mg", "2g", 0, 0, 0.2533], ["Mn", "1b", 0, 0, 0.5], ["Au", "2h", 0.5, 0.5, 0.1262], ["Au", "2h", 0.5, 0.5, 0.3801]], "relaxed_in": "r²SCAN", "starting_structure": "a calculated one from the Alexandria database"}, "ground_state": {"method": "r²SCAN", "program": "our DFT code", "energy_above_hull_meV_per_atom": 11, "magnetic_order": "ferromagnetic", "kind_of_order_is_decided_in_this_method": false}, "notes_on_the_results": {"notes": ["The remaining notes are on the crystal's structure and ground state.", "The magnetic order is undecided, since the lowest states are too close to rank with confidence."]}, "run_times": {"this_property": ["Our DFT code, r²SCAN single point with Bader charges (8 atoms, 676 k-points, spin-polarised): 79 s on 4 vCPUs (AMD EPYC)."]}}